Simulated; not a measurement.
{"formula": "YMo3B7", "space_group": "Pnma", "property": "orbital make-up of the electronic states", "method": {"name": "r²SCAN, with Löwdin's projections of the states", "program": "our DFT code", "known_error": "In our tests on 61 crystals, our DFT code and VASP agreed within 0.05 eV on a centre and 1 point on a share nine times in ten, but another choice of orbitals often changes a share by 10 to 60% of itself, and typically moves a centre by 0.1 eV, or by 0.3 for an early metal's d and 0.7 for a metal's p."}, "notes": ["Our DFT code projects the states on free atoms' orbitals, made orthogonal by Löwdin's method, and our own script averages over energy, so counts and shares are approximate.", "A shell's centre is the mean energy of the middle 80% of its filled states, over all its element's atoms, and its marks are the means around their 10% and 90% points. Its count includes its share of the bonds, so a formally empty shell has one too.", "Energies are from the Fermi level, and states are counted down to −17 eV. A shell may have gaps between its marks, so its centre is a mean and needn't be a level. Weight in a distant band can pull a mark far out, and the centre too.", "Densities of states are of both spins, and are converged to about 5%, except beside narrow peaks and in dips. Those at the Fermi level are averaged over about 0.1 eV, so beside a steep edge they take in its tail.", "The rest of the states lies in shells that aren't named, such as most elements' outer s, or in no orbital, as between the atoms. Most metals' empty p shells aren't projected on, so their neighbours' counts and shares take in part of that weight.", "The d shell of Y is wide enough to take in part of the neighbours' states, so its weight in the filled states and at the Fermi level can be too high."], "structure": {"cell": {"a": 11.007, "b": 3.097, "c": 12.864}, "sites": [["Y", "4c", 0.0508, 0.25, 0.1919], ["Mo", "4c", 0.1182, 0.25, 0.4733], ["Mo", "4c", 0.1601, 0.25, 0.9361], ["Mo", "4c", 0.1842, 0.25, 0.7016], ["B", "4c", 0.2515, 0.25, 0.3266], ["B", "4c", 0.2696, 0.25, 0.0816], ["B", "4c", 0.3138, 0.25, 0.5667], ["B", "4c", 0.3336, 0.25, 0.8333], ["B", "4c", 0.4321, 0.25, 0.1153], ["B", "4c", 0.4624, 0.25, 0.5181], ["B", "4c", 0.4893, 0.25, 0.8635]], "relaxed_in": "r²SCAN", "starting_structure": "a measured one from the Crystallography Open Database"}, "values": {"filled_shells": {"Y 4d": {"electrons_per_atom": 2.0, "centre_eV": -3.61, "lower_mark_eV": -9.7, "upper_mark_eV": -0.8}, "Mo 4d": {"electrons_per_atom": 5.1, "centre_eV": -3.81, "lower_mark_eV": -8.6, "upper_mark_eV": -0.8}, "B 2p": {"electrons_per_atom": 2.4, "centre_eV": -5.47, "lower_mark_eV": -10.0, "upper_mark_eV": -2.3}}, "states_at_the_fermi_level_per_eV_per_atom": 0.24, "mean_states_per_eV_per_atom_in_ranges_from_the_fermi_level": {"−1.5 to 0 eV": 0.28, "−0.3 to 0 eV": 0.21, "0 to 0.3 eV": 0.25, "0 to 1.5 eV": 0.32}, "shares_at_the_fermi_level_percent": {"Mo 4d": 66, "B 2p": 23, "Y 4d": 7, "the rest": 4}, "states_at_the_fermi_level_per_eV_per_atom_of_its_element": {"Y 4d": 0.19, "Mo 4d": 0.57, "B 2p": 0.086}}, "ground_state": {"method": "r²SCAN", "program": "our DFT code", "energy_above_hull_meV_per_atom": 0, "magnetic_order": "none"}, "notes_on_the_results": {"notes": ["Within 1.5 eV of the Fermi level the density of states, per eV and atom and averaged over about 0.1 eV, is highest (0.51) at the upper end of that range. Within 1.5 eV of the Fermi level it is lowest (0.19) at −0.20 eV."]}, "run_times": {"this_property": ["Our DFT code, r²SCAN single point with density of states (44 atoms, 132 k-points, 630-point k-mesh for the density of states): 1.7 min on 16 vCPUs (AMD EPYC)."]}}